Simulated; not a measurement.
{"formula": "CsH2PO4", "space_group": "P2_1/m", "property": "electric field gradients and quadrupole couplings", "method": {"name": "r²SCAN", "program": "dft", "known_error": "In our tests on 74 crystals, 83 quadrupole couplings of various elements lay typically 10% from the measured ones, and within 25% four times in five, though small ones can be far off."}, "notes": ["The gradients are for atoms at rest. Vzz is the tensor's principal value of largest size. A coupling is the size of eQVzz/h, for the isotope's tabulated quadrupole moment Q (Stone, IAEA, INDC(NDS)-0833, 2021). A site's number counts its element's sites in the structure's order.", "Our tests had no ²H. Where water or a CH₃, NH₃ or NH₄ group turns, a measured coupling is an average, and can be far smaller.", "The remaining notes are on the crystal's structure and ground state.", "A measured crystal that otherwise matches it is reported with a distortion to a lower symmetry, which the calculated one lacks.", "The gap in r²SCAN is typically 20 to 30% too narrow, by our tests."], "caution": "Some of these results are doubtful; see the notes after them.", "structure": {"cell": {"a": 4.916, "b": 6.296, "c": 7.907, "beta": 108.39}, "sites": [["Cs", "2e", 0.4717, 0.25, 0.7341], ["H", "2a", 0, 0, 0], ["H", "2e", 0.676, 0.25, 0.3502], ["P", "2e", 0.028, 0.25, 0.2325], ["O", "2e", 0.3477, 0.25, 0.3191], ["O", "2e", 0.8908, 0.25, 0.3885], ["O", "4f", 0.0851, 0.5486, 0.8792]], "relaxed_in": "r²SCAN", "starting_structure": "a calculated one from the Materials Project"}, "values": {"sites": {"Cs": {"Vzz_1e21_V_per_m2": 1.1, "asymmetry": 0.98, "isotope": "133Cs", "quadrupole_coupling_size_MHz": 0.091, "highest_NQR_line_MHz": 0.017}, "H1": {"Vzz_1e21_V_per_m2": 0.48, "asymmetry": 0.35, "isotope": "2H", "quadrupole_coupling_size_MHz": 0.033, "highest_NQR_line_MHz": 0.028}, "H2": {"Vzz_1e21_V_per_m2": 2.6, "asymmetry": 0.1, "isotope": "2H", "quadrupole_coupling_size_MHz": 0.18, "highest_NQR_line_MHz": 0.139}, "P": {"Vzz_1e21_V_per_m2": 2.55, "asymmetry": 0.95}, "O1": {"Vzz_1e21_V_per_m2": 8.84, "asymmetry": 0.14, "Vzz_axis": "towards a neighbouring P", "isotope": "17O", "quadrupole_coupling_size_MHz": 5.47, "highest_NQR_line_MHz": 1.64}, "O2": {"Vzz_1e21_V_per_m2": 11.5, "asymmetry": 0.81, "Vzz_axis": "at 33° to the line to its nearest atom, an H", "isotope": "17O", "quadrupole_coupling_size_MHz": 7.13, "highest_NQR_line_MHz": 1.95}, "O3": {"Vzz_1e21_V_per_m2": 9.38, "asymmetry": 0.56, "Vzz_axis": "at 44° to the line to its nearest atom, an H", "isotope": "17O", "quadrupole_coupling_size_MHz": 5.81, "highest_NQR_line_MHz": 1.65}}}, "ground_state": {"method": "r²SCAN", "program": "dft", "energy_above_hull_meV_per_atom": 5, "magnetic_order": "none"}, "notes_on_the_results": {"notes": ["By Löwdin's projections, O1's p orbital along the axis of Vzz holds 1.55 electrons, and the two across it 1.78 each on average; O2's p orbital along the axis of Vzz holds 1.47 electrons, and the two across it 1.79 each on average; O3's p orbital along the axis of Vzz holds 1.52 electrons, and the two across it 1.77 each on average. These counts move charge from anions to cations, so they compare only between sites with like neighbours, and to about 0.03 electron. In our tests such counts followed large changes of a gradient, but not always those of about 10%.", "Where the asymmetry is near 1, Vzz's sign and axis say little.", "The remaining notes are on the crystal's structure and ground state.", "The crystal lies 5 meV per atom above another structure of this formula, one from the Materials Project in space group P2_1/c."]}, "run_times": {"this_property": ["r²SCAN single point with electric field gradients (16 atoms, 162 k-points): 5 s on 16 vCPUs (AMD EPYC).", "r²SCAN single point (16 atoms, 162 k-points): 7 s on 16 vCPUs (AMD EPYC).", "Together these used 3.2 vCPU-minutes."]}}